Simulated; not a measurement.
{"formula": "MgNbFeIr", "space_group": "F-43m", "property": "magnetic moments under pressure", "method": {"name": "r²SCAN, from cells of slightly less and more volume with the shape and atoms relaxed, at 0 K", "program": "dft", "known_error": "In our tests of r²SCAN on three strongly magnetic metals, the net moment's fall with pressure was within 12% of the measured one in two of them, but three times too small in YFe₂, and in 29 crystals whose d ln m/d ln V was 1 or more, another meta-GGA found no magnetic order in half, and typically differed by a factor of two in the rest."}, "notes": ["The values leave out spin–orbit coupling.", "The remaining notes are on the crystal's structure and ground state.", "r²SCAN puts the magnetic metals Cr, Fe and Co too low in energy beside many of their compounds, so one that has been made can seem unstable, most of all where that element is among its competing phases.", "r²SCAN can give a metal moments that are too large, or that the real one lacks, and can choose the wrong order."], "caution": "Some of these results are doubtful; see the notes after them.", "structure": {"cell": {"a": 6.227}, "sites": [["Mg", "4a", 0, 0, 0], ["Nb", "4b", 0.5, 0.5, 0.5], ["Fe", "4c", 0.25, 0.25, 0.25], ["Ir", "4d", 0.75, 0.75, 0.75]], "relaxed_in": "r²SCAN", "starting_structure": "a calculated one from the Alexandria database"}, "values": {"log_moment_slope_with_log_volume": 1.7, "hydrostatic_bulk_modulus_GPa": 159}, "ground_state": {"method": "r²SCAN", "program": "dft", "energy_above_hull_meV_per_atom": 111, "magnetic_order": "antiferromagnetic"}, "notes_on_the_results": {"notes": ["Those differ slightly, which adds to the error of any difference between the runs, and can by itself fail a check.", "With 2% less and more volume (steps of 0.02 in ln V), and the shape and atoms relaxed, in the same magnetic order, the pressure changes by +3.28 and −3.09 GPa, which is a bulk modulus of 159 GPa.", "The integral of the spin density's size, which is 0.83 μB per atom, changes by −3.67% when squeezed and by +3.13% when stretched, so d ln m/d ln V is 1.70.", "Its elastic constants didn't settle whether the structure is mechanically stable, and these results are for it with its symmetry kept.", "The remaining notes are on the crystal's structure and ground state.", "In its magnetic order, a distortion strains the crystal by up to 0.5%, which is averaged out in the structure that is given."]}, "run_times": {"this_property": ["r²SCAN relaxation in a fixed cell, 5 runs (8 atoms, 720 k-points, spin-polarised, 1 step): 19 to 27 s each on 16 vCPUs (AMD EPYC), summing to 1.9 min.", "r²SCAN relaxation in a fixed cell, 2 runs (8 atoms, 720 k-points, spin-polarised, 1 step): 10 to 12 s each on 16 vCPUs (AMD EPYC).", "Together these used 36 vCPU-minutes."]}}